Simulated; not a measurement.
{"film": "amorphous SnO₂", "guest": "Ga", "charge": "+3", "method": "Plane-wave PAW DFT in our DFT code, at Γ, in fixed periodic cells with one added atom of the guest. Many starts were proposed by a learned potential, and r²SCAN found every structure here, with a cutoff of 330 eV, coarse grids and a held total spin. Energies are single points at those structures, with a free spin and the program's search for lower electronic states, in r²SCAN, r²SCAN+rVV10 and PBEsol at 570 eV, and in HSE06 and DD-PBE0 at 510 eV. (The cutoffs are smooth, and the program's warnings quote their upper ends, 10% higher.) Another method may prefer another site, spin or path than r²SCAN's. DD-PBE0 is PBE0 with 1/ε∞ of exact exchange, here 0.23. A full shell with a wide gap was tested for a magnetic state only in r²SCAN. There is no spin–orbit coupling, and no thermal or zero-point term. A cell's highest filled and lowest empty Kohn–Sham levels are given where they lie at the guest, shifted for its images, which can put them outside the gap.", "cells": "The film is modelled by 6 periodic cells, with no surface, which were chosen from 8 for a low energy and a wide gap. First the learned potential PET-MAD-S 1.6 quenched them from the melt at a median rate of about 60 K/ps, with springs to keep hot anions from pairing. r²SCAN, in an earlier build of our DFT code, then aged each by keeping whichever of over 100 local disturbances lowered it, and r²SCAN+rVV10 relaxed it to zero stress. This record uses 2 of them.", "check_against_measurements": "This film and charge haven't been checked. In the method's main check, which it missed, singly charged ions' barriers in SiO₂ and As₂Se₃ were about a quarter too low. Six looser comparisons were from 56% too low to 31% too high, and four disputed or doubtful measurements were missed by factors of 2 to 9.", "known_errors": "Cells' barriers scatter by a median 21% of their mean. A missed chain leaves a barrier too high, and a missed site too low. Searched twice as hard from another seed, 11 barriers under 2.8 eV moved by a mean of 7% (37% at worst). Higher ones are usually too high: 11 moved by a mean of 12% (39% at worst), mostly downwards. The RPA, at r²SCAN's structures, differed from 113 full shells' barriers by a mean of 4%, and VASP's r²SCAN from 14 barriers by 1%. In cells four times as large, 9 barriers at charge +1 moved by a mean of 1.4%, and 3 other saddles weren't found again. Real films have rarer and deeper traps, and other defects, than a few small cells do.", "film_alone": {"atoms_in_a_cell": {"O": 70, "Sn": 35}, "density_g_per_cm3": 6.86, "r²SCAN_permittivity_at_Γ_as_a_median_of_three_cells": {"static": 14.66, "optical": 4.26}, "gap_at_Γ_eV": {"r²SCAN": 1.22, "r²SCAN+rVV10": 1.19, "PBEsol": 0.62, "HSE06": 2.26, "DD-PBE0": 2.8}}, "definitions": "A cell's barrier is the highest top on the lowest chain of hops found that takes the guest from its lowest site to a site at least 10 Å away, and counts from the lowest site. The search, in r²SCAN, pulled the guest from the low sites in many directions, ran elastic bands between some of them, converged the saddles that mattered, and relaxed to both sides of each. The other methods were run only at the first site and r²SCAN's one or two highest tops, so they can miss their own highest. It's that atom's own barrier, with no field and no other defect. The charge is the whole cell's, and the barrier has no correction for its images. The film's strain energy is that of its atoms as they stand, with the guest taken away, over the untouched film. Its lasting change compares the last site with the first, each emptied and relaxed. Two of the film's atoms count as bonded up to 0.33 Å over their covalent radii's sum, unless both are Si, Ge, B or P and they share two or more N, O or C neighbours. A bond is listed as broken or made only if their distance also changes by over 0.5 Å, and a metal's contacts with metals, Si or Ge aren't listed.", "this_charge's_mean_energy_over_the_stablest_at_mid-gap_eV": {"r²SCAN": 0.0, "HSE06": 0.0}, "mean_barrier_eV": {"r²SCAN+rVV10": 4.02, "PBEsol": 3.75, "HSE06": 3.82, "DD-PBE0": 3.84}, "methods_spread_percent_of_r²SCAN's": 7, "methods_agree_on_the_cells'_order": true, "rates": {"about": "log₁₀ of the rate a second of such a move, from each method's mean barrier, with an assumed prefactor of 10¹³ a second, no field, and the film and the charge unchanged. An error of 0.2 eV is 1.5 powers of ten at 400 °C.", "100 °C": {"r²SCAN": -41.0, "r²SCAN+rVV10": -41.3, "PBEsol": -37.6, "HSE06": -38.6, "DD-PBE0": -38.9, "r²SCAN's_slowest_and_fastest_cells": [-60.5, -21.6]}, "400 °C": {"r²SCAN": -16.9, "r²SCAN+rVV10": -17.1, "PBEsol": -15.1, "HSE06": -15.6, "DD-PBE0": -15.7, "r²SCAN's_slowest_and_fastest_cells": [-27.8, -6.2]}}, "by_cell": {"cell 1": {"search": "4 paths that a learned potential proposed, 186 pulls and 9 bands met 121 sites and 22 converged saddles, in 7,436 force calls, of which the last 3,690 gained little or nothing.", "barrier_eV": {"r²SCAN": 2.56, "r²SCAN+rVV10": 2.58, "PBEsol": 2.44, "HSE06": 2.41, "DD-PBE0": 2.43}, "r²SCAN": {"lowest_site": {"film's_bonds_changed": {"broken": {"Sn–O": 1}}, "neighbours_Å": "O 1.86, O 1.87, O 1.92, O 1.95, O 2.09", "guest's_Bader_charge_e": 1.99, "cell's_moment_μB": 0, "film's_strain_energy_eV": 4.1, "atoms_within_3.6_Å_of_the_guest_xyz": "O -1.14 0.18 1.46; O 0.74 1.66 0.43; O 0.85 -1.72 0.16; O -1.27 -0.05 -1.47; O 1.33 0.40 -1.57; O 2.09 -0.44 1.97; Sn -0.60 2.40 1.75; Sn -0.28 0.96 -2.89; Sn 2.37 -1.37 -1.38; Sn 2.61 1.82 -0.53; Sn -2.77 -0.92 1.59; O -1.92 2.78 0.27; Sn 1.48 -2.28 2.27; O 3.54 -0.02 -0.28"}, "highest_top": {"distance_from_the_lowest_site_Å": 6.9, "film's_bonds_changed_since_then": {"broken": {"Sn–O": 7}, "made": {"Sn–O": 3}}, "neighbours_Å": "O 1.84, O 1.84, O 1.86, O 1.87", "guest's_Bader_charge_e": 1.92, "cell's_moment_μB": 0, "film's_strain_energy_eV": 5.6, "atoms_within_3.6_Å_of_the_guest_xyz": "O -1.79 0.26 0.35; O -0.03 0.29 -1.82; O 1.42 -1.20 0.14; O 0.57 1.10 1.40; Sn -1.32 2.00 1.32; Sn 1.64 -1.08 -1.93; O -0.96 -2.48 0.87; Sn 1.62 -0.40 2.35; O 2.72 1.09 -0.42; O -0.64 2.87 -0.42; Sn -2.64 -1.60 0.46; O -0.09 -1.08 3.02; O -0.04 -2.07 -2.61; Sn -1.56 -0.70 -2.98; O -2.87 -1.30 -1.52"}, "hops": [{"top_eV": 1.67, "neighbours_at_the_top_Å": "O 1.84, O 1.86, O 1.90, O 1.91", "next_site_eV": 0.31, "neighbours_there_Å": "O 1.84, O 1.86, O 1.91, O 2.06, O 2.07", "guest_moves_Å": 2.8, "film's_largest_move_Å": 1.1, "lesser_sites_passed": 2}, {"top_eV": 1.43, "neighbours_at_the_top_Å": "O 1.87, O 1.88, O 1.92, O 2.01, O 2.31", "next_site_eV": 1.03, "neighbours_there_Å": "O 1.92, O 1.93, O 1.98, O 2.01, O 2.06, O 2.31", "guest_moves_Å": 1.0, "film's_largest_move_Å": 1.2, "lesser_sites_passed": 1}, {"top_eV": 2.06, "neighbours_at_the_top_Å": "O 1.88, O 1.91, O 1.95, O 1.99, O 2.21", "next_site_eV": 0.68, "neighbours_there_Å": "O 1.86, O 1.86, O 1.90, O 1.95, O 1.98", "guest_moves_Å": 2.7, "film's_largest_move_Å": 1.0, "lesser_sites_passed": 1}, {"top_eV": 2.56, "neighbours_at_the_top_Å": "O 1.84, O 1.84, O 1.86, O 1.87", "next_site_eV": 1.57, "neighbours_there_Å": "O 1.75, O 1.82, O 1.85, O 1.95", "guest_moves_Å": 4.1, "film's_largest_move_Å": 1.4, "lesser_sites_passed": 7}, {"top_eV": 1.97, "neighbours_at_the_top_Å": "O 1.75, O 1.83, O 1.85, O 2.10, O 2.36", "next_site_eV": 0.94, "neighbours_there_Å": "O 1.77, O 1.87, O 1.93, O 2.01, O 2.08", "guest_moves_Å": 1.8, "film's_largest_move_Å": 0.8}, {"top_eV": 1.95, "neighbours_at_the_top_Å": "O 1.76, O 1.87, O 1.87, O 2.04, O 2.35", "next_site_eV": 1.66, "neighbours_there_Å": "O 1.83, O 1.89, O 1.92, O 1.93, O 1.93", "guest_moves_Å": 2.0, "film's_largest_move_Å": 1.0}], "film's_bonds_changed_at_the_end": {"broken": {"Sn–O": 7}, "made": {"Sn–O": 5}}, "lasting_change_in_the_film_eV": 0.0}}, "cell 2": {"search": "17 paths that a learned potential proposed, 801 pulls and 37 bands met 502 sites and 110 converged saddles, in 44,567 force calls, of which the last 9,921 gained little or nothing. It had gone on from a lower site that was found after it first ended.", "barrier_eV": {"r²SCAN+rVV10": 5.46, "PBEsol": 5.06, "HSE06": 5.22, "DD-PBE0": 5.25}, "r²SCAN": {"lowest_site": {"film's_bonds_changed": {"broken": {"Sn–O": 36}, "made": {"Sn–O": 37}}, "neighbours_Å": "O 1.88, O 1.90, O 1.91, O 1.93, O 1.98", "guest's_Bader_charge_e": 2.01, "cell's_moment_μB": 0, "film's_strain_energy_eV": 2.0, "atoms_within_3.6_Å_of_the_guest_xyz": "O 1.34 -1.32 -0.09; O 0.52 0.15 1.82; O -0.26 1.81 -0.55; O -1.55 -1.04 0.50; O -0.70 -0.53 -1.77; Sn 1.38 -1.79 1.84; Sn -1.89 -2.09 -1.16; O 2.68 1.63 0.55; O 2.49 0.08 -2.07; Sn -1.50 1.13 -2.65; Sn 1.31 3.05 -0.01; O 0.26 2.92 1.91; Sn -0.41 1.45 3.19; O -2.87 1.70 1.21; O -2.79 1.86 -1.26"}, "highest_top": {"distance_from_the_lowest_site_Å": 7.8, "film's_bonds_changed_since_then": {"broken": {"Sn–O": 7}, "made": {"Sn–O": 6}}, "neighbours_Å": "O 1.79, O 1.86, O 1.86, O 1.93", "guest's_Bader_charge_e": 1.93, "cell's_moment_μB": 0, "film's_strain_energy_eV": 4.66, "atoms_within_3.6_Å_of_the_guest_xyz": "O -0.90 -1.11 -1.09; O 1.41 0.05 1.21; O 0.69 1.67 -0.46; O -1.24 -0.22 1.46; O 0.31 -2.33 1.00; O -1.93 1.39 -1.01; Sn -1.59 -2.25 0.55; O 2.18 -0.10 -1.77; Sn 0.22 1.07 2.62; Sn 2.69 1.00 -0.15; O -1.13 2.27 1.55; Sn -2.71 1.14 0.92; O -0.47 0.52 -3.02; Sn -0.41 2.52 -1.88; Sn 0.86 -1.23 -2.89; Sn -2.48 -0.24 -2.14; O -3.33 -0.57 -0.18; O 0.73 -2.87 -1.80"}, "hops": [{"top_eV": 5.14, "neighbours_at_the_top_Å": "O 1.76, O 1.82, O 1.89, O 1.93", "next_site_eV": 3.58, "neighbours_there_Å": "O 1.85, O 1.91, O 1.96, O 2.00, O 2.03", "guest_moves_Å": 4.5, "film's_largest_move_Å": 1.1, "lesser_sites_passed": 3}, {"top_eV": 4.49, "top_is": "the highest point of a pull or a band, as no saddle converged", "neighbours_at_the_top_Å": "O 1.77, O 1.87, O 1.89, O 2.06, O 2.38", "next_site_eV": 2.56, "neighbours_there_Å": "O 1.87, O 1.89, O 1.91, O 1.92, O 1.95", "guest_moves_Å": 3.4, "film's_largest_move_Å": 1.3, "lesser_sites_passed": 3}, {"top_eV": 4.85, "neighbours_at_the_top_Å": "O 1.79, O 1.82, O 1.83, O 2.00, O 2.30", "next_site_eV": 3.98, "neighbours_there_Å": "O 1.84, O 1.85, O 1.88, O 1.90, O 1.98", "guest_moves_Å": 4.0, "film's_largest_move_Å": 1.5, "lesser_sites_passed": 3}, {"neighbours_at_the_top_Å": "O 1.79, O 1.86, O 1.86, O 1.93", "next_site_eV": 3.97, "neighbours_there_Å": "O 1.86, O 1.93, O 1.94, O 1.96, O 1.99, O 2.25", "guest_moves_Å": 1.0, "film's_largest_move_Å": 1.5, "lesser_sites_passed": 1}, {"top_eV": 4.79, "top_is": "the highest point of a pull or a band, as no saddle converged", "neighbours_at_the_top_Å": "O 1.82, O 1.83, O 1.91, O 1.94", "next_site_eV": 3.63, "neighbours_there_Å": "O 1.82, O 1.83, O 1.84, O 1.86", "guest_moves_Å": 1.5, "film's_largest_move_Å": 1.0, "lesser_sites_passed": 1}, {"top_eV": 5.01, "neighbours_at_the_top_Å": "O 1.85, O 1.94, O 1.98, O 2.12, O 2.33", "next_site_eV": 4.64, "neighbours_there_Å": "O 1.84, O 1.92, O 1.99, O 2.00, O 2.42", "guest_moves_Å": 2.8, "film's_largest_move_Å": 1.0, "lesser_sites_passed": 2}], "film's_bonds_changed_at_the_end": {"broken": {"Sn–O": 15}, "made": {"Sn–O": 16}}, "lasting_change_in_the_film_eV": 1.39}}}, "doubts": ["Some of these results are doubtful; see the notes after them."], "notes_on_the_results": {"doubts": ["At the highest top in cell 2, in PBEsol, an electron lies in the film, away from the guest.", "In cell 2 the guest leaves the film damaged, so a lower way probably exists, which may be a collective one."]}, "run_times": ["further relaxations at one charge, in r²SCAN at the searches' cutoff, in our DFT code, 2 runs (106 atoms): 68 to 81 s each on one H100.", "a stretch of the search for hops, in r²SCAN at the searches' cutoff, in our DFT code, 7 runs (106 atoms): 316 to 1,749 s each on one H100.", "searches for saddles and their ends with a learned potential, and not DFT, 6 runs (106 atoms): 262 to 585 s each on one shared H100.", "saddles from proposed paths, in r²SCAN at the searches' cutoff, in our DFT code, 3 runs (106 atoms): 99 to 215 s each on one H100.", "bands that could complete a lower chain, in r²SCAN at the searches' cutoff, in our DFT code, 3 runs (106 atoms): 34 to 64 s each on one H100.", "single points in r²SCAN, with the search for lower states, in our DFT code, 8 runs (105 to 106 atoms): 41 to 1,021 s each on 8 vCPUs (AMD EPYC 9755).", "single points in r²SCAN, then r²SCAN+rVV10, then PBEsol, with the search for lower states, in our DFT code, 4 runs (106 atoms): 129 to 204 s each on 8 vCPUs (AMD EPYC 9755).", "single points in HSE06, then DD-PBE0, with the search for lower states, in our DFT code, 4 runs (106 atoms): 27 to 48 s each on one H100.", "relaxations of the film with the guest taken out, in r²SCAN at the searches' cutoff, in our DFT code, 3 runs (105 atoms): 214 to 689 s each on 4 vCPUs (AMD EPYC 9755)."]}